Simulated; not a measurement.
{"formula": "La3Sb5O12", "space_group": "I-43m", "property": "lattice thermal conductivity", "of": {"temperature_K": 600}, "method": {"name": "the phonons' Boltzmann equation with three-phonon, four-phonon and isotope scattering, and wave-like tunnelling between branches, on forces from r²SCAN", "program": "The DFT code, phono3py 4.13 and FourPhonon 1.3, with our own scripts for the force constants", "known_error": "In our tests near 300 K, some in PBEsol, crystals that were too anharmonic for this method or had imaginary modes came out at 0.3 to 4 times the measured value."}, "notes": ["The crystal is taken as perfectly ordered, and any mixing of its elements on one kind of site, as in a solid solution, would usually lower the conductivity, and greatly if their masses differ widely.", "An element's sites are numbered in the order in which the structure lists them.", "Wavevectors q are in the reciprocal axes of the conventional cell.", "The values leave out spin–orbit coupling.", "The remaining notes are on the crystal's structure and ground state.", "The gap in r²SCAN is typically 20 to 30% too narrow, by our tests."], "caution": "Some of these results are doubtful; see the notes after them.", "values": {"conductivity_W_per_m_K": null}, "structure": {"cell": {"a": 11.192}, "sites": [["La", "12d", 0.25, 0.5, 0], ["Sb", "8c", 0.2495, 0.2495, 0.2495], ["Sb", "12e", 0.2798, 0, 0], ["O", "24g", 0.0965, 0.0965, 0.3894], ["O", "24g", 0.1372, 0.1372, 0.6693]], "relaxed_in": "r²SCAN", "starting_structure": "a calculated one from the Materials Project"}, "ground_state": {"method": "r²SCAN", "program": "dft", "energy_above_hull_meV_per_atom": 0, "magnetic_order": "none"}, "notes_on_the_results": {"notes": ["The conductivity isn't settled, since at 600 K the calculated widths of its phonons are on average 11.5% of their frequencies, and we trust this perturbation theory only up to 8%. The fitted force constants give no imaginary phonon.", "The solution itself came to 1.10 W/(m K), as a mean over directions. That and the figures below may be far off, and count as no values. In our tests, crystals that were too anharmonic mostly came out at 0.4 to 0.9 times their measured conductivities, but CuI at 4 times. The force constants were fitted to the forces in 36 randomly displaced supercells, with Born charges found by perturbation theory with r²SCAN.", "The heat capacity is 2.24 MJ/(m³ K). In displacements as large as classical thermal motion's, the cubic forces are 23% of the harmonic ones. The strongest bonds set that figure, which says little of a loosely held atom. Over all the modes, most of which carry little heat, the phonons' widths are on average 11.5% of their frequencies. Four-phonon collisions make 23% of the scattering of those that carry the heat.", "Half of the heat is carried by phonons below 30 cm⁻¹, and nine tenths below 142, in a spectrum that reaches 695. Half is carried by free paths of over 16 nm, in modes that hold 0.25% of the heat capacity. Half is carried by phonons that are faster than 2.4 km/s, and half by those that live longer than 5.3 ps. These medians follow whichever modes still carry the heat, so more scattering can raise them.", "By frequency, in steps of 50 cm⁻¹ from zero, the shares of the heat are 82, 5, 4, 2, 1, 1 and 1%, with 5% above 350. By branch, counted from the lowest at each wavevector, the first 6 carry 19, 44, 19, 0, 0 and 1%, and the other 114 together 17%.", "These are the 8 modes with the largest shares of the heat on this mesh of 125 wavevectors, each with its number of equivalent wavevectors, its frequency, speed and lifetime, and their joint share: branch 2 at q = (1/5, 1/5, 0), ×12, 22 cm⁻¹, 2.5 km/s, 26 ps, 32.8%; branch 3 at q = (1/5, 1/5, 0), ×12, 35 cm⁻¹, 3.8 km/s, 4.6 ps, 14.2%; branch 1 at q = (1/5, 1/5, 0), ×12, 21 cm⁻¹, 2.4 km/s, 11 ps, 12.5%; branch 2 at q = (2/5, 1/5, 1/5), ×24, 35 cm⁻¹, 2.0 km/s, 5.4 ps, 6.8%; branch 3 at q = (2/5, 0, 0), ×6, 49 cm⁻¹, 3.5 km/s, 4.2 ps, 4.4%; branch 1 at q = (2/5, 1/5, 1/5), ×24, 34 cm⁻¹, 1.9 km/s, 3.3 ps, 3.9%; branch 1 at q = (2/5, 0, 0), ×6, 28 cm⁻¹, 2.2 km/s, 4.7 ps, 1.9%; branch 2 at q = (2/5, 0, 0), ×6, 28 cm⁻¹, 2.2 km/s, 4.7 ps, 1.9%. The modes nearest Γ also stand for the longer waves that the mesh misses, so their shares, and those of the lowest frequencies, depend on the mesh. The four-phonon rates are sampled at random, so the lifetime and share of a mode that is scattered mostly that way can be far off.", "It would be 15% higher without four-phonon scattering, the same with one isotope of each element, and the same by relaxation times. Tunnelling between modes gives 56% of it, or 0.62 W/(m K), which is left out of the shares of the heat above. Our own correction for the longest sound waves, which phono3py's mesh samples poorly, gives 12% of the conductivity. In grains of 100 nm, whose walls scatter every phonon, it is 0.98 W/(m K), or 89% as much. That includes 0.62 W/(m K) of tunnelling, which was calculated again with the walls' scattering added to the modes' widths. Of the heat in those grains, tunnelling aside, half is carried below 35 cm⁻¹ and nine tenths below 195, and the lowest three branches carry 76%. Tunnelling isn't calculated again for the mean values without four-phonon scattering and with one isotope of each element, but is held at 0.62 W/(m K).", "By the fitted force constants, the lowest optical mode at Γ is 51 cm⁻¹, with 59% of its kinetic energy on Sb (51% on Sb2) and 37% on La; and the lowest mode of the waves that double the cell, at N, is 41 cm⁻¹, moving the atoms mostly across the wavevector, with 53% of its kinetic energy on Sb (37% on Sb2 and 15% on Sb1), 35% on La and 12% on O. A mode can be low because its atoms are heavy, so these shares needn't show which atom is held most loosely.", "At 600 K its phonons are strongly damped. Heat then also shifts their frequencies, which is left out, and can change the value by a third or more.", "A separate calculation of its harmonic spectrum, by frozen waves, found no imaginary mode at its own wavevectors."]}, "run_times": {"this_property": ["Drawing of randomly displaced supercells: 4 s on 4 vCPUs (AMD EPYC).", "r²SCAN single point, 40 runs: from 20 s (200 atoms, 1 k-point) to 91 s (200 atoms, 4 k-points) on 16 vCPUs, summing to 28 min.", "r²SCAN DFPT permittivity and Born charges with their ground state (40 atoms, 3×3×3 k-mesh, further k-points of its own for the field's response): 29 s on 16 vCPUs (AMD EPYC).", "phono3py and FourPhonon, phonon Boltzmann transport with three-phonon scattering and randomly sampled four-phonon processes, after a fit of force constants to given forces (40 atoms, 125 three-phonon q-points): 2.3 min on 16 vCPUs (Intel Xeon).", "Together these used 8.3 vCPU-hours."]}}